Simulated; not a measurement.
{"formula": "ScPd2Sn", "space_group": "Fm-3m", "property": "plasma frequency and Fermi velocity", "method": {"name": "r²SCAN", "program": "The DFT code and BoltzTraP2 26.3.1", "known_error": "In our tests on 28 metals, its plasma frequencies missed the measured ones by 13% in the median and were mostly too high, most of all in the magnets Fe and FeSn, at 1.7 and 2.6 times the measured."}, "notes": ["BoltzTraP2 interpolated the bands from 624 irreducible k-points. The sums over the Fermi surface are at 300 K, without spin–orbit coupling. The plasma frequency is Drude's, unscreened. All electrons are taken to have one mean free path λ, which isn't calculated. Correlations that make electrons heavier are left out."], "values": {"plasma_frequency_eV": 4.54, "rms_fermi_velocity_1e5_m_per_s": 5.67, "resistivity_times_mean_free_path_1e-16_ohm_m2": 13.9}, "structure": {"cell": {"a": 6.539}, "sites": [["Sc", "4a", 0, 0, 0], ["Pd", "8c", 0.25, 0.25, 0.25], ["Sn", "4b", 0.5, 0.5, 0.5]], "relaxed_in": "r²SCAN", "starting_structure": "a measured one from the Crystallography Open Database"}, "ground_state": {"method": "r²SCAN", "program": "dft", "energy_above_hull_meV_per_atom": 0, "magnetic_order": "none"}, "run_times": {"this_property": ["r²SCAN single point with band energies, 7 runs (4 atoms, 9×9×9 k-mesh): from 3 s (bands at 104 k-points) to 9 s (bands at 624 k-points) on 4 vCPUs, summing to 43 s.", "BoltzTraP2, band interpolation and Boltzmann transport, 4 runs (4 atoms, 4 bands): from 4 s (104 irreducible k-points) to 8 s (624 irreducible k-points) on 4 vCPUs (AMD EPYC), summing to 22 s.", "Together these used 4.3 vCPU-minutes."]}}